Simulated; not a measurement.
{"formula": "Cu3VTe4", "space_group": "P-43m", "property": "point defect", "of": {"defect": "interstitial Te"}, "method": {"name": "r²SCAN+rVV10 supercell at one k-point, searched from several starting structures in PBEsol, corrected for its size, and set against HSE06's band edges", "program": "VASP 6.6.1, with our DFT code for the band edges and the permittivity, and pydefect 0.10.1 for the correction", "known_error": "This sort of defect wasn't checked systematically, but donors' levels deeper than 0.1 eV were 0.4 eV from measured ones on average, and anion vacancies' 0.6 eV; formation energies were 0.5 eV off for Schottky and Frenkel pairs, nearly all in halides, and a like calculation of neutral oxygen vacancies was 0.8 eV off."}, "notes": ["Charges from +2 to −2 were calculated, in a supercell of 48 atoms whose images lie 10.1 Å apart. There, at one mean-value k-point, away from Γ, VASP relaxed 23 defect structures with PBEsol, and then, with r²SCAN+rVV10, the best at each charge that the defect held. A relaxation stops, often at its first step in the second functional, once it is predicted to gain under 4 meV more in the first or 8 meV in the second, and that gain is counted. One that runs out of steps may have up to 50 meV left. The size correction (after Kumagai and Oba) uses a static permittivity of 11.4.", "The remaining notes are on the crystal's structure and ground state.", "r²SCAN+rVV10 puts Cu's and Ag's filled d levels too high, so such a compound's gap is typically 0.6 to 1.1 eV too narrow, and can close."], "caution": "Some of these results are doubtful; see the notes after them.", "structure": {"cell": {"a": 5.846}, "sites": [["Cu", "3c", 0, 0.5, 0.5], ["V", "1b", 0.5, 0.5, 0.5], ["Te", "4e", 0.2467, 0.2467, 0.2467]], "relaxed_in": "r²SCAN+rVV10", "starting_structure": "a calculated one from the Materials Project"}, "values": {"host_band_gap_eV": 1.1, "stable_charges": [2, 1, -1], "further_charges_may_be_stable": true, "transition_levels": [{"charges": "+2/+1", "above_valence_band_eV": 0.29, "below_conduction_band_eV": 0.8}, {"charges": "+1/-1", "above_valence_band_eV": 0.58, "below_conduction_band_eV": 0.52}], "formation_energy_with_fermi_level_at_valence_band_top_eV": {"+2": 1.95, "+1": 2.24, "0": 2.86, "-1": 3.41, "-2": 5.38}, "formation_energy_with_fermi_level_in_mid_gap_eV": 2.79, "growth_for_these_energies": {"favours_the_defect": "most", "chemical_potentials_from_elements_at_0_K_eV": {"Te": 0.0}, "in_equilibrium_with": ["elemental Te"]}, "opposite_growth": {"chemical_potentials_from_elements_at_0_K_eV": {"Te": -0.29}, "in_equilibrium_with": ["elemental Cu", "solid VTe₂ (structure by analogy)"], "adds_to_formation_energy_eV": 0.29}, "unpaired_electrons": {"+2": 0, "+1": 1, "-1": 1}, "capture_of_a_carrier": {"charge_before": -1, "captures": "hole", "zero_phonon_line_eV": 0.55, "relaxation_energy_eV": 0.09, "mean_phonon_energy_meV": 18, "huang_rhys_factor": 5.0, "classical_barrier_to_nonradiative_capture_eV": 0.58, "emission_peak_if_radiative_eV": 0.46, "emission_width_at_300_K_eV": 0.17}}, "ground_state": {"method": "r²SCAN+rVV10", "program": "our DFT code", "energy_above_hull_meV_per_atom": 0, "magnetic_order": "none"}, "notes_on_the_results": {"notes": ["Aligned by the mean electrostatic potential, HSE06's valence-band top lies 0.32 eV below r²SCAN+rVV10's, and its conduction-band bottom 0.05 eV above r²SCAN+rVV10's, whose gap is 0.72 eV with the supercell's settings. These values leave out spin–orbit coupling, which narrows the ground state's gap by 0.09 eV. Unless it is said below, a deep level stays put while those edges move, so its depth changes by that edge's shift.", "The level (+1/−1) takes more than one electron at once, but there the charge 0 lies 0.03 eV higher, so near that a negative U isn't shown.", "At a charge of −1, with one unpaired electron and 64% of the atoms' spin on one V, it has 1 Cu at 2.47 Å and 1 Te at 2.62 Å, and one Te atom has moved 1.5 Å away from it. At a charge of +1, with one unpaired electron and 50% of the atoms' spin on one V and two Te, it has 2 Cu at 2.58 to 2.67 Å, 1 Te at 2.69 Å and 1 V at 2.73 Å, and one Te atom has moved 1.3 Å away from it. At a charge of +2, it has 2 Cu at 2.60 to 2.62 Å, 2 Te at 2.69 to 3.14 Å and 1 V at 2.76 Å, and one Te atom has moved 1.2 Å away from it.", "At a charge of −1 the defect can capture a hole from the valence-band top, which frees 0.55 eV. The atoms then move, by 4.3 amu^½ Å in mass-weighted distance, and give 0.09 eV to phonons, so the emission peaks at 0.46 eV. By the forces that set off that motion, the phonons' mean energy is 18 meV, and so the Huang–Rhys factor is 5.0. That makes the band 0.10 eV wide at half its height in the cold, and 0.17 eV at 300 K. The two states' parabolas cross 0.58 eV up, which is the classical barrier to capture without light. Any error in HSE06's gap passes into these energies. This capture is at the level (0/−1), 0.55 eV above the valence-band top and 0.55 eV below the conduction-band bottom. That isn't among the levels above, since the state at a charge of 0 misses being stable by 0.03 eV where it comes nearest. In that state, it has 1 Cu at 2.45 Å and 1 Te at 2.63 Å, and one Te atom has moved 1.3 Å away from it. Stiff modes rule the phonons' mean energy, so the Huang–Rhys factor is a lower bound. In our tests in GaN, this method's emission peaks were 0.15 to 0.9 eV too low.", "That near the valence-band top, and at so high a charge, (+2/+1) may not lie in the gap at all, given the error of the correction for the cell's size.", "At a charge of −2, where it isn't stable, the last carriers may be the band's own, which only so small a cell holds near the defect. The level (+2/+1) lies inside r²SCAN's own valence band, and would leave the gap if it moved with that edge to HSE06's. Each charge's spin was chosen at a k-point that splits degenerate levels, and in PBEsol unless another came close there, so a higher one may be the true one. Only its likeliest places were calculated, so a lower one may have been missed. Only the nearest neighbours are listed, so longer bonds may be left out."]}, "run_times": {"this_property": ["Our DFT code, r²SCAN single point, 2 runs (8 atoms): 5 s (54 k-points) and 9 s (256 k-points) on 4 vCPUs (Intel Xeon).", "Our DFT code, r²SCAN single point with band energies (8 atoms, 108 k-points, bands at 51 k-points): 8 s on 16 vCPUs (Intel Xeon).", "Our DFT code, r²SCAN single point with band energies, 2 runs (8 atoms): 7 s (108 k-points, bands at 44 k-points) and 7 s (5×5×5 k-mesh, bands at 4 k-points) on 4 vCPUs.", "Our DFT code, HSE06 single point with band energies (8 atoms, 5×5×5 k-mesh, bands at 4 k-points): 96 s on 16 vCPUs (AMD EPYC).", "Our DFT code, HSE06 single point (8 atoms, 5×5×5 k-mesh): 23 s on 16 vCPUs (AMD EPYC).", "Our DFT code, r²SCAN DFPT Γ-point phonons, permittivity and Born charges with their ground state (8 atoms, 108 k-points, further k-points of its own for the field's response): 1.8 min on 4 vCPUs (Intel Xeon 6975P-C).", "pydefect, finite-size charge corrections, 21 runs: 2 to 3 s each on 4 vCPUs, summing to 48 s.", "Its runs, timed or not, include those on the perfect crystal, and any on an element, but not those behind its hull of competing phases."]}}